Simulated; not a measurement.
{"formula": "Ba4SrPu3O12", "space_group": "Im-3m", "property": "magnetic ground state among collinear orders", "method": {"name": "r²SCAN", "program": "dft", "known_error": "On compounds of Ce, Yb and the actinides in our tests, it told rightly whether a magnet has a net moment or is an antiferromagnet in 29 of 41, and gave moments to 30 of 43 that have no magnetic order."}, "notes": ["The moments are spins alone, and a site's is that within a sphere whose radius is about 0.4 of its atom's shortest bond.", "A label such as O1 counts that element's sites, in the structure's order.", "The values with spin–orbit coupling rest on a further run, with no atom moved and the spins started along c. All the others leave it out. A small change in an actinide's spin doesn't show that the coupling matters little.", "The polarisation is averaged over about 0.1 eV.", "A partly filled 5f shell has several states in r²SCAN, and a calculation can end in one that is up to 0.1 eV per atom above the lowest, with another gap and another ranking of the magnetic orders.", "The moments on plutonium are the spins alone, without the orbital moment, which opposes the spin and is usually as large or larger. The real moments on plutonium, and their order, may be quite different, or they may vanish.", "r²SCAN can give a metal moments that are too large, or that the real one lacks, and can choose the wrong order."], "caution": "Some of these results are doubtful; see the notes after them.", "values": {"magnetic_order": "ferromagnetic", "kind_of_order_is_decided_in_this_method": false, "net_moment_μB_per_formula_unit": 10.0, "magnetisation_T": 0.34, "site_moments_μB": {"Pu": 2.91, "O1": -0.03, "O2": -0.06}, "spin_polarisation_at_fermi_level_percent": 100, "whole_band_gap_of_the_insulating_spin_eV": 3.37, "with_spin_orbit": {"sizes_of_spin_moments_μB": {"Pu": 2.74}, "net_spin_moment_μB_per_formula_unit": 9.52}, "without_it_on_the_same_k_points": {"sizes_of_spin_moments_μB": {"Pu": 2.91}, "net_spin_moment_μB_per_formula_unit": 10.0}, "list_of_orders": [{"order": "spins opposed in 2/3 of the Pu–Pu pairs at 4.40 Å", "energy_meV_per_magnetic_atom": -115}, {"order": "spins opposed in 1/3 of the Pu–Pu pairs at 4.40 Å", "energy_meV_per_magnetic_atom": -94}, {"order": "parallel spins", "energy_meV_per_magnetic_atom": 0}, {"order": "spins opposed in all of the Pu–Pu pairs at 4.40 Å", "energy_meV_per_magnetic_atom": 29}]}, "structure": {"cell": {"a": 8.821}, "sites": [["Ba", "8c", 0.25, 0.25, 0.25], ["Sr", "2a", 0, 0, 0], ["Pu", "6b", 0, 0.5, 0.5], ["O", "12d", 0.25, 0, 0.5], ["O", "12e", 0.2686, 0, 0]], "relaxed_in": "r²SCAN", "starting_structure": "a calculated one from the Alexandria database"}, "ground_state": {"method": "r²SCAN", "program": "dft", "energy_above_hull_meV_per_atom": 37}, "notes_on_the_results": {"notes": ["By their coarse meshes of k-points, the list's energies can be several meV off.", "The magnetic order is undecided, since the runs disagree on how the lowest states rank. One of them has opposed spins and no net moment, and the values are for another. The pairs that O bridges at over 140° are Pu–O–Pu at 4.41 Å (180°).", "This is the lowest state found from 13 collinear starts. The list's distances and energies, per Pu, are from rougher runs with fewer k-points, on the structure relaxed from parallel spins. With the two compared states relaxed and with the full k-points, the best other state lies 18.7 meV per Pu higher. The list leaves out the state without moments, which lies at +1778.", "The list's differences are far larger than the final runs', so its states probably have other fillings of the orbitals, and those differences aren't couplings of the spins.", "The ground state's Fermi level lies less than 0.1 eV above a gap of about 0.7 eV, with 1 electron between them for every 20 atoms, and less than 0.1 eV below a gap of about 0.4 eV, with 2 holes between them for every 20 atoms. It is a half-metal, with its gap in the minority spin. r²SCAN puts the filled 5f levels of plutonium too high and the empty ones too low, which can close a gap, and then makes its magnetic order and spin polarisation unreliable. Such salts are usually insulators, so the real crystal may well have a gap."]}}